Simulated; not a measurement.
{"formula": "Au4Sn2BiSb", "space_group": "I4/mmm", "property": "electric field gradients and quadrupole couplings", "method": {"name": "r²SCAN", "program": "dft", "known_error": "These runs use's own PAW data, which differ from the ground state's."}, "notes": ["Spin–orbit coupling is left out, which can move the gradients at and beside Au, Sn, Bi and Sb. In our tests it moved some heavy elements' by next to nothing, and Bi's in Bi₂Se₃ by over half."], "caution": "Some of these results are doubtful; see the notes after them.", "values": {"sites": {"Au1": {"Vzz_1e21_V_per_m2": 6.14, "asymmetry": 0.6, "isotope": "197Au", "quadrupole_coupling_size_MHz": 81.3, "highest_NQR_line_MHz": 43.0}, "Au2": {"Vzz_1e21_V_per_m2": -4.06, "asymmetry": 0.0, "isotope": "197Au", "quadrupole_coupling_size_MHz": 53.7, "highest_NQR_line_MHz": 26.8}, "Sn": {"Vzz_1e21_V_per_m2": 1.31, "asymmetry": 0.0}, "Bi": {"Vzz_1e21_V_per_m2": 12.6, "asymmetry": 0.0, "Vzz_axis": "along c (towards a neighbouring Au)", "isotope": "209Bi", "quadrupole_coupling_size_MHz": 129, "highest_NQR_line_MHz": 21.4}, "Sb": {"Vzz_1e21_V_per_m2": null}}}, "structure": {"cell": {"a": 5.743, "c": 11.514}, "sites": [["Au", "4c", 0, 0.5, 0], ["Au", "4e", 0, 0, 0.2551], ["Sn", "4d", 0, 0.5, 0.25], ["Bi", "2a", 0, 0, 0], ["Sb", "2b", 0, 0, 0.5]], "relaxed_in": "r²SCAN", "starting_structure": "a calculated one from the Alexandria database"}, "ground_state": {"method": "r²SCAN", "program": "dft", "energy_above_hull_meV_per_atom": 42, "magnetic_order": "none"}, "notes_on_the_results": {"notes": ["The gradients are for atoms at rest. Vzz is the tensor's principal value of largest size. A coupling is the size of eQVzz/h, for the isotope's tabulated quadrupole moment Q (Stone, IAEA, INDC(NDS)-0833, 2021, and for Bi arXiv:2503.19488). A site's number counts its element's sites in the structure's order.", "In 10²¹ V/m², Vzz comes out as −0.48 (asymmetry 0.00) at Sb. That isn't given as a value, since it changes much with the k-points.", "At Bi, a coarser mesh of k-points changes the gradient by 18%.", "By Löwdin's projections in the DFT code, Bi's p orbital along the axis of Vzz holds 1.05 electrons, and the two across it 1.09 each on average. These counts move charge from anions to cations, so they compare only between sites with like neighbours, and to about 0.03 electron. In our tests an imbalance of under 0.2 electron followed the gradient poorly.", "The gradient at Au1 and Au2 is less sure than the known error says. Those of linear gold(I) were 11 to 38% too small, and those of square-planar gold(III) up to 1.9 mm/s off, most of all where the measured one is near zero.", "At Au1, Au2 and Sn, a coarser mesh of k-points may change the gradient by up to a quarter, or by 0.04 × 10²¹ V/m² where it is small.", "The remaining notes are on the crystal's structure and ground state.", "The crystal's relaxation began in space group Fmmm with 8 atoms in the primitive cell, and ended within 0.03 Å of the higher symmetry of space group I4/mmm."]}, "run_times": {"this_property": ["r²SCAN single point with electric field gradients (8 atoms, 1,960 k-points): 58 s on 4 vCPUs (Intel Xeon).", "r²SCAN single point with electric field gradients on a coarser k-mesh as a check (8 atoms, 972 k-points): 1.8 min on 4 vCPUs (Intel Xeon).", "r²SCAN single point (8 atoms, 432 k-points): 35 s on 4 vCPUs (AMD EPYC).", "Together these used 13 vCPU-minutes."]}}